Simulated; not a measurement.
{"formula": "Tl3HoSb2S6", "space_group": "C2/m", "property": "Mössbauer parameters", "of": {"nucleus": "121Sb"}, "method": {"name": "r²SCAN+rVV10", "program": "our DFT code", "known_error": "In our tests its isomer shifts missed 16 measured ones by 0.5 mm/s on average, and its quadrupole couplings missed 83 measured ones of various elements, three of them Sb's, by 10% in the median."}, "notes": ["The parameters are for atoms at rest. Velocities are for the γ ray of 37.13 keV. The coupling is eQVzz, for the ground level's tabulated quadrupole moment Q of −543 mb (Stone, IAEA, INDC(NDS)-0833, 2021).", "The isomer shift is against InSb, from the density at the nucleus by a straight line that is fitted to the measured shifts of 16 sites. In our tests that line put InSb itself at +0.47 mm/s, and not at zero. How well it ranks similar crystals hasn't been tested. Any hyperfine field from the 4f moments of Ho is left out.", "Spin–orbit coupling is left out, which can move the gradients at and beside Tl and Sb. In our tests it moved some heavy elements' by next to nothing, and Bi's in Bi₂Se₃ by over half.", "The remaining notes are on the crystal's structure and ground state.", "Ho is calculated as trivalent, with its 4f electrons held in the core, so their moment and levels are left out. Its PAW file is pslibrary's, regenerated with an added f projector that was set by agreement with VASP.", "Without spin–orbit coupling, a narrow gap in r²SCAN+rVV10 of a compound of Sb, Te, Hg or Tl can be too wide as well as too narrow.", "With spin–orbit coupling a gap in r²SCAN+rVV10 is usually too narrow, so it needn't be nearer the real one than the gap without.", "The ground state's values with spin–orbit coupling are our DFT code's without it, plus the changes that VASP finds in r²SCAN, since our DFT code can't add it with our PAW files that hold 4f electrons in the core."], "caution": "The crystal's structure or ground state is in some doubt; see the notes after the results.", "structure": {"cell": {"a": 6.92, "b": 11.99, "c": 7.72, "beta": 107.37}, "sites": [["Tl", "2a", 0, 0, 0], ["Tl", "4g", 0, 0.3341, 0], ["Ho", "2d", 0, 0.5, 0.5], ["Sb", "4h", 0, 0.1666, 0.5], ["S", "4i", 0.2363, 0, 0.7016], ["S", "8j", 0.2326, 0.3348, 0.7028]], "relaxed_in": "r²SCAN+rVV10", "starting_structure": "a calculated one from the Alexandria database"}, "values": {"sites": {"Sb": {"isomer_shift_mm_per_s": -8.54, "quadrupole_coupling_mm_per_s": 0.34, "Vzz_1e21_V_per_m2": -0.78, "asymmetry": 0.11, "Vzz_axis": "at 56° to its shortest bond (to S)"}}}, "ground_state": {"method": "r²SCAN+rVV10", "program": "our DFT code", "energy_above_hull_meV_per_atom": 26, "magnetic_order_without_4f_moments": "none"}, "notes_on_the_results": {"notes": ["By Löwdin's projections, Sb's valence shell holds 1.93 s and 2.24 p electrons, of which the p orbital along the axis of Vzz holds 0.75 electrons, and the two across it 0.74 each on average. These counts move charge from anions to cations, so they compare only between sites with like neighbours, and to about 0.03 electron. In our tests an imbalance of under 0.2 electron followed the gradient poorly. In a few test crystals an s electron was worth about −19 mm/s of shift, and a p electron +1.", "The remaining notes are on the crystal's structure and ground state.", "The ground state's band edges weren't searched for again with spin–orbit coupling, so its gap with that may be too wide."]}, "run_times": {"this_property": ["Our DFT code, r²SCAN+rVV10 single point with electric field gradients (12 atoms, 160 k-points): 24 s on 16 vCPUs (Intel Xeon).", "Our DFT code, r²SCAN+rVV10 single point (12 atoms, 160 k-points): 33 s on 16 vCPUs (Intel Xeon).", "Together these used 15 vCPU-minutes."]}}